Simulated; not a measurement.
{"formula": "Rb2Tc3Se6", "space_group": "C2/c", "property": "Bader charges", "method": {"name": "r²SCAN+rVV10, with Bader's analysis of the density", "program": "our DFT code", "known_error": "In our tests on over 100 crystals, our DFT code's and VASP's mean charges of an element differed by 0.01 e in the median, and by about 0.3 e at most, in perchlorates, where our DFT code's match a calculation with all the electrons."}, "notes": ["Sites are numbered by element in the order of the structure's list, and are given only where an element's atoms differ by 0.05 e or more.", "A Bader charge is not an oxidation state: in a salt it's usually smaller, and in an alloy it also counts how the atoms share the space.", "Our own script averages the atoms' charges, and gives any maximum of the density on a bond between two like atoms of a non-metal or metalloid to those atoms."], "caution": "The crystal's structure or ground state is in some doubt; see the notes after the results.", "structure": {"cell": {"a": 17.592, "b": 10.067, "c": 12.435, "beta": 91.29}, "sites": [["Rb", "4e", 0, 0.1245, 0.25], ["Rb", "4e", 0, 0.7241, 0.25], ["Rb", "8f", 0.1101, 0.2462, 0.0198], ["Tc", "8f", 0.1607, 0.3431, 0.4763], ["Tc", "8f", 0.2097, 0.1745, 0.6226], ["Tc", "8f", 0.2115, 0.1111, 0.4171], ["Se", "8f", 0.0336, 0.4645, 0.4207], ["Se", "8f", 0.0875, 0.131, 0.517], ["Se", "8f", 0.1506, 0.0787, 0.7986], ["Se", "8f", 0.1638, 0.4039, 0.6708], ["Se", "8f", 0.1678, 0.2817, 0.2817], ["Se", "8f", 0.2402, 0.4562, 0.9367]], "relaxed_in": "r²SCAN+rVV10", "starting_structure": "a calculated one from the Materials Project"}, "values": {"mean_charges_e": {"Rb": 0.8, "Tc": 0.7, "Se": -0.62}, "charges_of_unlike_sites_e": {"Se1": -0.52, "Se2": -0.69, "Se3": -0.85, "Se4": -0.5, "Se5": -0.55, "Se6": -0.57}, "mean_basin_volumes_Å3": {"Rb": 26.6, "Tc": 13.6, "Se": 30.2}}, "ground_state": {"method": "r²SCAN+rVV10", "program": "our DFT code", "energy_above_hull_meV_per_atom": 0, "magnetic_order": "none"}, "notes_on_the_results": {"notes": ["The remaining notes are on the crystal's structure and ground state.", "At its size, the gap in r²SCAN+rVV10 is typically 20 to 40% too narrow, by our tests, and can be under half the real one."]}, "run_times": {"this_property": ["Our DFT code, r²SCAN+rVV10 single point with Bader charges (44 atoms, 36 k-points): 1.9 min on 16 vCPUs (Intel Xeon)."]}}